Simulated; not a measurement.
{"formula": "Ho2O2(CN2)", "space_group": "P-3m1", "property": "quasiparticle band gap", "method": {"name": "G₀W₀ from r²SCAN, without phonons or spin–orbit coupling", "program": "our DFT code", "known_error": "In our tests on five crystals with 4f electrons in the core, to which it gave 4 to 7 eV, G₀W₀ from r²SCAN lay 0.4 to 2.2 eV above the measured gap, mostly an edge of absorption, which real 4f levels can lower."}, "notes": ["The 4f electrons of Ho are held in the core, so this is the gap between the other bands, and any 4f level inside it is missed. There is no harder PAW file with that core, so every run has the usual one for Ho.", "Excitons absorb light below this gap: by some tens of meV in a covalent semiconductor, by up to several tenths of an eV in an oxide, and by 1 to 4 eV where molecular ions or separate groups, such as NO₂⁻ or VO₄³⁻, hold them.", "Our DFT code gives the quasiparticle levels, and our own scripts extrapolate them in plane waves and k-points and interpolate them onto a denser mesh of k-points.", "Coordinates of k are in the reciprocal axes of the conventional cell.", "The remaining notes are on the crystal's structure and ground state.", "Ho is calculated as trivalent, with its 4f electrons held in the core, so their moment and levels are left out. Its PAW file is pslibrary's, regenerated with an added f projector that was set by agreement with VASP."], "values": {"band_gap_eV": 5.97, "gap_type": "indirect, but nearly direct", "valence_top_at": "near k = (0.09, 0, 0.04)", "conduction_bottom_at": "Γ", "least_direct_gap_eV": 5.99, "least_direct_gap_at": "Γ", "numerical_error_eV": 0.07, "quasiparticle_weight_at_valence_top": 0.79, "quasiparticle_weight_at_conduction_bottom": 0.86, "gap_between_the_same_states_in_r²SCAN_eV": 4.38, "gap_between_the_same_states_with_bare_exchange_eV": 11.9}, "structure": {"cell": {"a": 3.679, "c": 8.131}, "sites": [["Ho", "2d", "1/3", "2/3", 0.3233], ["C", "1a", 0, 0, 0], ["O", "2d", "1/3", "2/3", 0.6026], ["N", "2c", 0, 0, 0.1509]], "relaxed_in": "r²SCAN", "starting_structure": "a calculated one from the Materials Project"}, "ground_state": {"method": "r²SCAN", "program": "our DFT code", "energy_above_hull_meV_per_atom": 0, "band_gap_eV": 4.37, "magnetic_order_without_4f_moments": "none"}, "notes_on_the_results": {"notes": ["At their nearest, the two edges' k-points lie 0.17 Å⁻¹ apart.", "Other k-points, in another valley or along a flat band, lie so near an edge in energy that whether the gap is direct is too close to tell. Taken at face value, the valence band is 0.03 eV lower at A than at a point near k = (0.09, 0, 0.04).", "On 108 k-points, with the screening and the empty bands cut off at 100 eV, G₀W₀'s gap is an unconverged 5.43 eV. Extrapolating the mesh, from 54 and 108 points, changes that by 0.00 eV. Extrapolating the basis, by runs with harder PAW files and cutoffs of up to 400 eV on a coarser mesh, and by a remainder that is fitted to higher cutoffs in small cells, changes it by +0.53 eV. An edge lies between the mesh's points, where the correction is interpolated. The numerical error is about ±0.07 eV, mostly from the basis.", "The remaining notes are on the crystal's structure and ground state.", "An estimate puts this formula's other structure higher. It rests on a stored DFT result in VASP's r²SCAN, shifted by a fit to the scale of our DFT code's r²SCAN. Only the shift depends on a structure that a learned potential relaxed."]}, "run_times": {"this_property": ["Our DFT code, G₀W₀@r²SCAN quasiparticle energies with their ground state, 5 runs (7 atoms): from 4 s (9 k-points, 240 bands, 100 eV screening cutoff) to 25 s (9 k-points, 932 bands, 260 eV screening cutoff) on 4 vCPUs (Intel Xeon), summing to 80 s.", "Our DFT code, G₀W₀@r²SCAN quasiparticle energies with their ground state (7 atoms, 9 k-points, 1,756 bands, 400 eV screening cutoff): 54 s on 16 vCPUs (Intel Xeon).", "Our DFT code, r²SCAN single point with band energies (7 atoms, 108 k-points, bands at 23 k-points): 6 s on 4 vCPUs (Intel Xeon).", "Together these used 20 vCPU-minutes."]}}